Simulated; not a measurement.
{"formula": "BaCa2Y6O12", "space_group": "P-6", "property": "piezoelectric response", "method": {"name": "r²SCAN, from the Berry phases and stresses of strained cells, the Born charges and the vibrations at Γ, at 0 K", "program": "dft", "known_error": "In our tests of r²SCAN on three crystals like wurtzite, d₃₃ was 2 to 20% from the measured one, and a soft crystal's coefficients, or those whose electrons' and atoms' parts largely cancel, can be much further off."}, "notes": ["The coefficients are the independent ones of one domain, in Voigt's notation, with x along a and y in the plane of a and b. e is for a held strain, and d for a free crystal. Both change sign in the inverted crystal.", "The remaining notes are on the crystal's structure and ground state.", "The gap in r²SCAN is typically 20 to 30% too narrow, by our tests."], "values": {"largest_longitudinal_e_C_per_m2": 0.23, "largest_longitudinal_d_pC_per_N": 1.7, "largest_shear_d_pC_per_N": 3.5, "size_of_hydrostatic_d_pC_per_N": 0.0, "largest_longitudinal_g_mV_m_per_N": 9.1, "largest_thickness_coupling_k2_percent": 0.1, "largest_shear_thickness_coupling_k2_percent": 0.4, "largest_clamped_film_e31f_C_per_m2": 0.31, "largest_harvesting_figure_GPa": 0.51, "e_C_per_m2": {"e11": -0.05, "e22": 0.22}, "d_pC_per_N": {"d11": -0.4, "d22": 1.7}, "elastic_constants_GPa": {"C11": 206, "C12": 73.6, "C13": 78.6, "C33": 285, "C44": 56.1}}, "structure": {"cell": {"a": 10.207, "c": 3.379}, "sites": [["Ba", "1a", 0, 0, 0], ["Ca", "1c", "1/3", "2/3", 0], ["Ca", "1f", "2/3", "1/3", 0.5], ["Y", "3j", 0.0008, 0.3481, 0], ["Y", "3k", 0.3471, 0.3467, 0.5], ["O", "3j", 0.1125, 0.8051, 0], ["O", "3j", 0.5288, 0.3922, 0], ["O", "3k", 0.1315, 0.5261, 0.5], ["O", "3k", 0.2777, 0.0985, 0.5]], "relaxed_in": "r²SCAN", "starting_structure": "a calculated one from the Materials Project"}, "ground_state": {"method": "r²SCAN", "program": "dft", "energy_above_hull_meV_per_atom": 39, "magnetic_order": "none"}, "notes_on_the_results": {"notes": ["The longitudinal e is largest in size along (x, y, z) = (0.08, 1.00, 0.00), at +0.23 C/m². Of that, +0.02 comes from the electrons with the atoms held, and +0.21 from the atoms' shifts, to which the vibration at 116 cm⁻¹ (42% O, 26% Ba and 23% Y, by kinetic energy) gives +0.19.", "A plate's most nearly longitudinal thickness vibration has a coupling k² of up to 0.1%, with the plate's normal along (x, y, z) = (0.08, 1.00, 0.00). Along it, the static permittivity with the cell held is 21.6, and the stiffness against stretching is 206 GPa. A shear thickness vibration's k² is up to 0.4%, with the normal along (x, y, z) = (0.57, 0.82, 0.00). Its motion is along (x, y, z) = (0.82, −0.57, 0.00), with an e of 0.23 C/m² in size and a stiffness at zero field of 66.0 GPa. The static permittivity along that normal is 21.6.", "In a film that its substrate holds in the plane, the transverse coefficient e₃₁,f, which is the charge on its faces for a stretch in the plane, is up to 0.31 C/m² in size, with the film's normal along (x, y, z) = (0.08, 1.00, 0.00). With that normal, e₃₁,f is −0.31 C/m² for a stretch along (x, y, z) = (1.00, −0.08, 0.00), against −0.09 for one across that. Of the −0.31, −0.02 comes from the electrons with the atoms held, and −0.29 from the atoms' shifts, to which the vibration at 116 cm⁻¹ (42% O, 26% Ba and 23% Y, by kinetic energy) gives −0.26. The harvesting figure e₃₁,f²/ε is up to 0.51 GPa, with the normal along (x, y, z) = (0.08, 1.00, 0.00), where the film's relative permittivity is 21.6.", "In size, the largest longitudinal d is 1.7 pC/N, along (x, y, z) = (0.08, 1.00, 0.00). The largest voltage coefficient g of a plate with electrodes on its faces, which is d over the free crystal's permittivity, both along its normal, is 9.1 mV m/N, along (x, y, z) = (0.08, 1.00, 0.00). The largest shear coefficient of any cut is 3.5 pC/N in size, with the field along (x, y, z) = (0.57, 0.82, 0.00), and the shear in a plane that contains the field. The crystal isn't polar, so an equal pressure on all sides gives no polarisation."]}, "run_times": {"this_property": ["r²SCAN DFPT Γ-point phonons, permittivity and Born charges with their ground state (21 atoms, 63 k-points, further k-points of its own for the field's response): 92 s on 16 vCPUs (Intel Xeon).", "r²SCAN single point with Berry-phase polarisation, 3 runs (21 atoms, 72 k-points): 12 to 35 s each on 4 vCPUs, summing to 59 s.", "r²SCAN single point with Berry-phase polarisation, 2 runs (21 atoms, 72 k-points): 16 to 21 s each on 16 vCPUs (Intel Xeon).", "Together these used 38 vCPU-minutes."]}}